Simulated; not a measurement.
{"formula": "YNi2B2C", "space_group": "I4/mmm", "property": "surface energy and work function", "of": {"face": "(1 0 1)", "terminations": ["Ni, with B at 0.36 Å beneath it as cut", "Y, with Ni at 0.83 Å beneath it as cut"]}, "method": {"name": "r²SCAN on a slab", "program": "dft", "known_error": "In our r²SCAN tests, work functions were 0.2 eV too low on average and up to 0.7 (37 faces of 16 crystals), and five elements' mean surface energies within 21% of measurement; compounds' are untested."}, "notes": ["The slab has no spin, so any moment that Ni would take up at the face is left out.", "The surface stress is rough: in our test on one face of a metal, it went from 0.8 to 1.9 N/m with the mesh and the thickness.", "The slab's two sides differ, so its energy and stress are their means, and any pair of numbers is in the order of the terminations.", "The slab is bare and stoichiometric. A learned potential (PET-OMat) chose its cut and starting positions, from which r²SCAN relaxed it, with its middle held. A reconstruction may have been missed, and no other thickness was tried."], "structure": {"cell": {"a": 3.519, "c": 10.404}, "sites": [["Y", "2a", 0, 0, 0], ["Ni", "4d", 0, 0.5, 0.25], ["B", "4e", 0, 0, 0.3565], ["C", "2b", 0, 0, 0.5]], "relaxed_in": "r²SCAN", "starting_structure": "a calculated one from the Materials Project", "slab": {"atoms": 30, "thickness_A": 16.7, "surface_cell": {"a": 3.52, "b": 5.77, "gamma": 107.8}}}, "values": {"mean_surface_energy_J_per_m2": 2.39, "work_function_eV": [4.86, 2.56], "mean_tensile_surface_stress_averaged_over_directions_N_per_m": 1.0, "outer_atoms_move_out_from_slab_middle_A": [{"Ni": -0.26}, {"Y": -0.17}]}, "ground_state": {"method": "r²SCAN", "program": "dft", "energy_above_hull_meV_per_atom": 0, "magnetic_order": "none"}, "notes_on_the_results": {"notes": ["The cut breaks 20.7 Y–Ni (3.14 Å), 10.3 Ni–B (2.08 Å), 10.3 Ni–Ni (2.49 Å), 10.3 Y–C (2.49 Å) and 5.2 Y–Y (3.52 Å) bonds per nm², besides 20.7 Y–B (2.90 Å) contacts, for the two new faces together.", "Another cut of this face gives 2.15 J/m²."]}, "run_times": {"this_property": ["The learned potential PET-OMat, first guess at the structure, which DFT may not use (6 atoms): 8 s on 4 vCPUs (Intel Xeon).", "The learned potential PET-OMat, screening and relaxations of candidate slabs, 3 runs (at most 112 atoms): from 41 s (1 face) to 3.0 min (12 faces) on 16 vCPUs, summing to 4.9 min.", "r²SCAN relaxation in a fixed cell, 4 runs (cell with vacuum): from 13 s (18 atoms, 121 k-points, 5 steps) to 93 s (30 atoms, 121 k-points, 6 steps) on 16 vCPUs (AMD EPYC), summing to 3.5 min.", "r²SCAN single point, 5 runs: from 17 s (18 atoms, 256 k-points, cell with vacuum) to 1.8 min (30 atoms, 256 k-points, cell with vacuum) on 16 vCPUs (AMD EPYC), summing to 4.8 min.", "r²SCAN single point, 3 runs (6 atoms): from 31 s (3,328 k-points) to 86 s (3,190 k-points) on 4 vCPUs (AMD EPYC), summing to 2.7 min.", "Together these used 3.7 vCPU-hours.", "These runs were for 4 cuts of its faces together."]}}